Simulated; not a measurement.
{"formula": "TaON", "space_group": "P2_1/c", "property": "orbital make-up of the electronic states", "method": {"name": "r²SCAN, with Löwdin's projections of the states", "program": "our DFT code", "known_error": "In our tests on 61 crystals, our DFT code and VASP agreed within 0.05 eV on a centre and 1 point on a share nine times in ten, but another choice of orbitals often changes a share by 10 to 60% of itself, and typically moves a centre by 0.1 eV, or by 0.3 for an early metal's d and 0.7 for a metal's p."}, "notes": ["Our DFT code projects the states on free atoms' orbitals, made orthogonal by Löwdin's method, and our own script averages over energy, so counts and shares are approximate.", "A shell's centre is the mean energy of the middle 80% of its filled states, over all its element's atoms, and its marks are the means around their 10% and 90% points. Its count includes its share of the bonds, so a formally empty shell has one too.", "What a shell has below the lowest energy that is counted, as in the 2s bands of N, O and F, is left out, so its count can be short.", "Energies are from the valence-band top, and states are counted down to −12 eV. A shell may have gaps between its marks, so its centre is a mean and needn't be a level. Weight in a distant band can pull a mark far out, and the centre too.", "The shares of the highest filled and the lowest empty state are means over any states that are degenerate with them. Those within 0.3 eV can differ, since a flatter band nearby can outweigh that state.", "The rest of the states lies in shells that aren't named, such as most elements' outer s, or in no orbital, as between the atoms. Most metals' empty p shells aren't projected on, so their neighbours' counts and shares take in part of that weight.", "These states are calculated without spin–orbit coupling, which would split Ta 5d.", "The remaining notes are on the crystal's structure and ground state.", "The gap in r²SCAN is typically 20 to 30% too narrow, by our tests."], "caution": "The crystal's structure or ground state is in some doubt; see the notes after the results.", "structure": {"cell": {"a": 4.971, "b": 5.035, "c": 5.186, "beta": 99.63}, "sites": [["Ta", "4e", 0.2069, 0.0453, 0.2839], ["O", "4e", 0.4378, 0.1742, 0.653], ["N", "4e", 0.0558, 0.744, 0.5211]], "relaxed_in": "r²SCAN", "starting_structure": "a measured one from the Crystallography Open Database"}, "values": {"filled_shells": {"Ta 5d": {"electrons_per_atom": 2.4, "centre_eV": -4.06, "lower_mark_eV": -6.0, "upper_mark_eV": -1.3}, "O 2p": {"electrons_per_atom": 4.9, "centre_eV": -3.49, "lower_mark_eV": -5.9, "upper_mark_eV": -1.2}, "N 2p": {"electrons_per_atom": 4.1, "centre_eV": -2.69, "lower_mark_eV": -5.6, "upper_mark_eV": -0.5}}, "shares_within_0.3_eV_of_the_valence_band_top_percent": {"N 2p": 68, "O 2p": 17, "Ta 5d": 12, "the rest": 3}, "shares_within_0.3_eV_of_the_conduction_band_bottom_percent": {"Ta 5d": 81, "N 2p": 10, "O 2p": 4, "the rest": 5}, "shares_of_the_highest_filled_state_percent": {"N 2p": 59, "O 2p": 28, "Ta 5d": 10, "the rest": 3}, "shares_of_the_lowest_empty_state_percent": {"Ta 5d": 85, "N 2p": 10, "O 2p": 1, "the rest": 5}}, "ground_state": {"method": "r²SCAN", "program": "our DFT code", "energy_above_hull_meV_per_atom": 0, "magnetic_order": "none"}, "notes_on_the_results": {"notes": ["The remaining notes are on the crystal's structure and ground state.", "Only estimates put some other structures of this formula higher, so one may still be lower. They rest partly on a stored DFT result in ABINIT's r²SCAN, shifted by a fit to the scale of our DFT code's r²SCAN, and partly on a structure that a learned potential relaxed, and DFT didn't."]}, "run_times": {"this_property": ["Our DFT code, r²SCAN single point with density of states (12 atoms, 5×5×5 k-mesh, 1,452-point k-mesh for the density of states): 12 s on 16 vCPUs (AMD EPYC)."]}}